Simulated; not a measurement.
{"material": "AuGa₂ on AlSb(001)", "family": "semiconductors under one contact", "design": {"semiconductor": "AlSb", "face": "(001)", "contact": "AuGa2"}, "name": "AuGa₂ on AlSb(001)", "semiconductor": "AlSb", "semiconductor_face": "(001)", "contact": "AuGa2", "contact_structure": "fluorite type", "contact_space_group": "Fm-3m", "spin": "none, so any magnetic order is left out", "terminating_element": null, "segregated_element": null, "method": "Periodic cells of alternating semiconductor and contact, each with two interfaces and its own orientation of the contact, which takes the strain. The learned potential PET-MAD chose each cell's endings and arrangement. Our DFT code then relaxed all but the semiconductor's middle in r²SCAN (PAW, 480 eV). A barrier joins r²SCAN's Fermi level to the bulk's HSE06 band edges through the electrostatic potential in that middle, with spin–orbit coupling in the valence edge. It and the interface energy are means of the cell's two interfaces. The interface energy is against the bulk semiconductor and the strained contact, whose strain energy is the learned potential's, at the chemical potentials given, which are in the middle of any range that is left free, and against the pure element for any added atoms. That with no reservoir has each cell at the potentials that favour it least, of those that the two crystals allow. A relaxation has settled once its forces are under 0.12 eV/Å and the next step promises under 0.03 eV, or once they are under 0.35 eV/Å and two steps have gained under 0.03 eV.", "check_against_measurements": {"summary": "The calculated electron barriers were compared with 84 published values, for cleanly laid metals and a few silicides on 16 semiconductors, and their difference between two semiconductors under one contact was 0.42 eV off (root mean square), or 0.38 eV without two partly finished cases. Diamond, SiC, GaN and ZnO were then set aside, as their barriers had been 0.6 to 1.2 eV off in separate checks of changing the contact, and on the other eleven it was 0.30 eV off, against 0.58 eV for predicting none, with barriers that were 0.16 eV too low on average, and nearly 0.4 eV on ZnS, ZnTe and CdTe. The difference between two contacts on one III–V crystal was worse than predicting none, and so was that between two nitrides or other such compounds on Si or Ge. On Ge, counting a later comparison, six of the seven contacts that were calculated under 0.35 eV measure 0.49 to 0.60. The ordered alloys, InAs, GaSb, AlSb, AlP, BP, BAs, BeTe, CdSe, the polar faces of CdS, compound contacts on any of these but Si and Ge, hole barriers, interface energies and the effect of changing the face are unchecked.", "properties": {"electron barrier": {"bar": "missed, with an error in a change of 0.42 eV, against a bar of 0.40 and 1.50 for predicting no change, once two partly finished cases are counted", "least_change_taken_as_resolved": "0.45 eV"}}, "failed": {"a barrier's change between two contacts on one III–V crystal": "an error in a change of 0.22 eV, against a bar of 0.40 and 0.17 for predicting no change", "a barrier's change between two nitrides or other such compounds on Si or Ge": "an error in a change of 0.36 eV, against a bar of 0.40 and 0.26 for predicting no change"}}, "notes": ["with one cell, the barrier is that of the arrangement found, and another search could give a different one", "every interface is clean and at 0 K; the search lets the outer 3 to 4 Å of each crystal mix, which for a reactive metal can take up most or all of the contact, as that may be only 11 Å thick", "the search is short and can miss the lowest arrangement, and the barriers have no image lowering or band bending", "the k-mesh is shifted to leave out the zone's centre, so states at a band's very edge aren't sampled; a negative barrier means that the Fermi level lies in the band, and its size is rough", "VASP supplied the band edges' small steps from the k-mesh to the true extrema, and the spin–orbit shift"], "caution": "Some of these results are doubtful; see the notes after them.", "electron_barrier_eV": 1.12, "hole_barrier_eV": 0.45, "hse06_band_gap_eV": 1.57, "interface_energy_J_per_m2": 0.45, "interface_energy_with_no_reservoir_J_per_m2": 0.7, "values_are": "means over the cells", "cells_without_a_result": 0, "barrier_standard_error_eV": 0.14, "barrier_standard_error_is": "from the 0.14 eV by which such a contact's cells usually scatter", "chemical_potentials_against_the_elements_eV": {"Al": -0.27, "Sb": -0.27, "Au": -0.34, "Ga": -0.17}, "cells": [{"contact_face": "(100)", "contact_strains_percent": [1.3, 1.3], "area_angstrom2": 38.2, "formula": "Al16Au10Ga16Sb18", "electron_barrier_eV": 1.12, "hole_barrier_eV": 0.45, "interface_energy_J_per_m2": 0.45, "k_mesh": [4, 4, 1], "largest_force_eV_per_angstrom": 0.1, "relaxation_settled": true, "thickest_mixed_layer_angstrom": 0.0, "contact_atoms": 26, "contact_atoms_over_3.6_angstrom_from_the_semiconductors": 18, "structure_from_the_learned_potential": {"lattice_angstrom": [[4.37, 4.37, 0.0], [-4.37, 4.37, 0.0], [-2.164, 2.174, 39.839]], "species": ["Au", "Au", "Ga", "Ga", "Ga", "Ga", "Au", "Au", "Sb", "Sb", "Al", "Al", "Sb", "Sb", "Al", "Al", "Sb", "Sb", "Al", "Al", "Sb", "Sb", "Al", "Al", "Sb", "Sb", "Al", "Al", "Sb", "Sb", "Al", "Al", "Sb", "Sb", "Al", "Al", "Sb", "Sb", "Al", "Al", "Sb", "Sb", "Au", "Au", "Ga", "Ga", "Ga", "Ga", "Au", "Au", "Ga", "Ga", "Ga", "Ga", "Au", "Au", "Ga", "Ga", "Ga", "Ga"], "cartesian_positions_angstrom": [[2.176, 2.205, -17.721], [-2.194, 2.205, -17.721], [-0.008, 2.194, -16.223], [-0.008, 6.563, -16.223], [2.182, 4.39, -16.199], [-2.187, 4.39, -16.199], [-0.002, 4.375, -14.776], [-0.003, 8.745, -14.776], [0.001, 2.194, -13.134], [0.001, 6.564, -13.134], [2.185, 6.563, -11.602], [2.184, 2.194, -11.602], [2.186, 4.377, -10.051], [-2.183, 4.377, -10.052], [-0.0, 4.373, -8.499], [4.371, 4.372, -8.499], [0.001, 2.187, -6.953], [0.001, 6.558, -6.953], [-2.185, 2.185, -5.408], [2.185, 2.185, -5.408], [-2.185, 4.37, -3.863], [2.185, 4.37, -3.863], [0.0, 0.0, -2.318], [0.0, 4.37, -2.318], [0.0, 2.185, -0.772], [0.0, 6.555, -0.772], [2.185, 6.555, 0.772], [2.185, 2.185, 0.772], [-2.185, 4.37, 2.318], [2.185, 4.37, 2.318], [0.0, 0.0, 3.863], [0.0, 4.37, 3.863], [0.0, 2.185, 5.408], [0.0, 6.555, 5.408], [-2.186, 2.183, 6.954], [2.184, 2.184, 6.955], [2.188, 4.368, 8.506], [-2.181, 4.368, 8.504], [0.002, 4.366, 10.052], [0.003, 8.736, 10.049], [-0.001, 6.551, 11.586], [-0.001, 2.18, 11.585], [2.182, 2.185, 13.226], [-2.187, 2.185, 13.226], [-2.182, 4.371, 14.64], [2.188, 4.371, 14.639], [-0.002, 6.559, 14.673], [-0.002, 2.189, 14.673], [-4.366, 4.373, 16.169], [0.004, 4.373, 16.169], [-2.182, 4.379, 17.64], [0.01, 2.188, 17.673], [2.188, 4.379, 17.64], [0.01, 6.558, 17.673], [-2.175, 6.562, 19.145], [-2.175, 2.192, 19.145], [0.009, 6.563, 20.649], [2.196, 4.378, 20.612], [0.009, 2.193, 20.649], [-2.174, 4.378, 20.612]]}, "structure_relaxed_in_r2scan": {"lattice_angstrom": [[4.37, 4.37, 0.0], [-4.37, 4.37, 0.0], [-2.169, 2.18, 39.783]], "species": ["Au", "Au", "Ga", "Ga", "Ga", "Ga", "Au", "Au", "Sb", "Sb", "Al", "Al", "Sb", "Sb", "Al", "Al", "Sb", "Sb", "Al", "Al", "Sb", "Sb", "Al", "Al", "Sb", "Sb", "Al", "Al", "Sb", "Sb", "Al", "Al", "Sb", "Sb", "Al", "Al", "Sb", "Sb", "Al", "Al", "Sb", "Sb", "Au", "Au", "Ga", "Ga", "Ga", "Ga", "Au", "Au", "Ga", "Ga", "Ga", "Ga", "Au", "Au", "Ga", "Ga", "Ga", "Ga"], "cartesian_positions_angstrom": [[2.177, 2.194, -17.684], [-2.193, 2.194, -17.684], [-0.008, 2.196, -16.227], [-0.008, 6.566, -16.227], [2.18, 4.38, -16.127], [-2.19, 4.38, -16.127], [-0.005, 4.382, -14.749], [-0.005, 8.752, -14.748], [0.001, 2.196, -13.111], [0.001, 6.566, -13.111], [2.186, 6.561, -11.591], [2.186, 2.19, -11.591], [2.186, 4.375, -10.043], [-2.184, 4.375, -10.043], [0.001, 4.374, -8.498], [4.371, 4.374, -8.498], [0.0, 2.188, -6.953], [0.0, 6.558, -6.953], [-2.185, 2.185, -5.408], [2.185, 2.185, -5.408], [-2.185, 4.37, -3.863], [2.185, 4.37, -3.863], [0.0, 0.0, -2.318], [0.0, 4.37, -2.318], [0.0, 2.185, -0.772], [0.0, 6.555, -0.772], [2.185, 6.555, 0.772], [2.185, 2.185, 0.772], [-2.185, 4.37, 2.318], [2.185, 4.37, 2.318], [0.0, 0.0, 3.863], [0.0, 4.37, 3.863], [0.0, 2.185, 5.408], [0.0, 6.555, 5.408], [-2.185, 2.184, 6.953], [2.185, 2.184, 6.953], [2.186, 4.37, 8.498], [-2.184, 4.37, 8.498], [0.001, 4.368, 10.048], [0.001, 8.738, 10.047], [0.003, 6.554, 11.568], [0.003, 2.183, 11.568], [2.188, 2.186, 13.207], [-2.182, 2.186, 13.207], [-2.182, 4.371, 14.583], [2.188, 4.371, 14.583], [0.003, 6.558, 14.69], [0.003, 2.188, 14.69], [-4.367, 4.373, 16.149], [0.003, 4.373, 16.149], [-2.181, 4.374, 17.616], [0.006, 2.188, 17.669], [2.189, 4.374, 17.616], [0.006, 6.558, 17.669], [-2.178, 6.559, 19.128], [-2.178, 2.188, 19.128], [0.007, 6.56, 20.636], [2.193, 4.374, 20.584], [0.007, 2.19, 20.636], [-2.177, 4.373, 20.584]]}}], "notes_on_the_results": {"notes": ["in cell 1 the two interfaces together are rich in the semiconductor's anions, as the search could choose among a face's endings and add atoms; a real contact with fewer to draw on could have another barrier", "the search could add or remove atoms at the chemical potentials given, as if from a reservoir, and the interface energy includes what that gained; had the two crystals been their only source, with pure elements left over, the same cells would give 0.70 J/m², or less if those elements reacted in turn"]}, "run_times": ["structure search with the learned potential PET-MAD (60 atoms): 543 s on 16 vCPUs (AMD EPYC).", "r²SCAN relaxation in our DFT code (60 atoms): 69 s on 16 vCPUs (Intel Xeon).", "r²SCAN single point in our DFT code (60 atoms): 93 s on 16 vCPUs (AMD EPYC)."]}